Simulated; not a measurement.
{"formula": "Ca6Rh2Pt", "space_group": "Immm", "property": "relaxed structure and formation energy", "method": {"name": "r²SCAN", "program": "our DFT code", "known_error": "On alloys and other crystals with few anions or none in our tests, it missed measured formation enthalpies by 0.05 eV per atom and volumes by 1.5% on average. Its competing phases and elements may have used any of our builds. Put on one zero, their energies agreed within 0.13 meV per atom in nine of ten, but about one magnetic run in fifty ended in another state."}, "notes": ["A learned potential took the relaxation's first steps, and DFT finished it. No distortion of lower symmetry was looked for, except any that an order of spins or orbitals brings, so the crystal may be unstable against one.", "The values with spin–orbit coupling rest on a further run, with no atom moved. All the others leave it out. In our tests on six compounds, our DFT code and VASP differed by 0.01 eV per atom on average in the coupling's effect on the formation energy.", "The hull is built from a list of measured and predicted phases of these elements, in the same method. Most of those were relaxed by a learned potential and then loosely by DFT, which in a few left the potential's cell as it was.", "In our tests the cohesive energies of 22 transition metals missed by 0.4 eV per atom on average, and a compound carries its elements' errors in proportion.", "The states at the Fermi level are averaged over about 0.1 eV.", "A label such as Ca1 counts that element's sites, in the structure's order.", "The formation energy is relative to fcc Ca, fcc Rh and fcc Pt.", "Our list of phases has no other structure of this formula, so none was compared."], "values": {"formation_energy_eV_per_atom": -0.439, "energy_above_hull_meV_per_atom": 71, "cohesive_energy_eV_per_atom": 3.67, "band_gap_eV": 0.0, "states_at_fermi_level_per_eV_per_atom": 0.56, "unenhanced_sommerfeld_coefficient_mJ_per_K2_per_mol_of_atoms": 1.33, "density_g_per_cm3": 4.52, "volume_Å3_per_atom": 26.21, "magnetic_order": "none", "formation_energy_with_spin_orbit_eV_per_atom": -0.426, "band_gap_with_spin_orbit_eV": 0.0, "states_at_fermi_level_with_spin_orbit_per_eV_per_atom": 0.57, "dimensions_of_bonding": 3, "is_polar": false, "nearest_neighbours_Å": {"Rh–Rh": 2.6, "Ca–Rh": 2.83, "Rh–Pt": 2.95, "Ca–Pt": 3.11}, "neighbours": {"Ca1": "2 Rh at 2.85 and 3.25 Å, 2 Pt at 3.16 and 3.17 Å and 9 Ca at 3.55 to 3.71 Å", "Ca2": "3 Rh (1 at 2.83 and 2 at 2.98 Å), 8 Ca at 3.31 to 3.66 Å and 1 Pt at 3.47 Å", "Ca3": "3 Rh (1 at 2.93 and 2 at 2.98 Å), 2 Pt at 3.11 and 3.75 Å and 7 Ca at 3.31 to 3.71 Å", "Rh1": "8 Ca (2 at 2.85, 2 at 2.93 and 4 at 2.98 Å) and 1 Pt at 2.95 Å", "Rh2": "1 Rh at 2.60 Å and 8 Ca (2 at 2.83, 4 at 2.98 and 2 at 3.25 Å)", "Pt1": "12 Ca (4 at 3.17, 4 at 3.47 and 4 at 3.75 Å) [icosahedron]", "Pt2": "2 Rh at 2.95 Å and 8 Ca (4 at 3.11 and 4 at 3.16 Å)"}, "lowest_mixture_of_other_formulas": [{"formula": "Ca4RhPt", "space_group": "C2/c", "share_of_atoms": 0.667, "formation_energy_eV_per_atom": -0.592, "structure_is_from": "Alexandria"}, {"formula": "Ca5Rh2", "space_group": "C2/c", "share_of_atoms": 0.292, "formation_energy_eV_per_atom": -0.333, "structure_is_from": "Alexandria"}, {"formula": "CaRh2", "space_group": "P6_3/mmc", "share_of_atoms": 0.042, "formation_energy_eV_per_atom": -0.448, "structure_is_by_analogy": true}], "energy_above_that_mixture_meV_per_atom": 71}, "structure": {"cell": {"a": 9.498, "b": 9.514, "c": 10.441}, "sites": [["Ca", "8l", 0, 0.3125, 0.2495], ["Ca", "8m", 0.1785, 0, 0.1586], ["Ca", "8n", 0.2773, 0.3259, 0], ["Rh", "4g", 0, 0.1898, 0], ["Rh", "4i", 0, 0, 0.3755], ["Pt", "2b", 0, 0.5, 0.5], ["Pt", "2d", 0.5, 0, 0.5]], "relaxed_in": "r²SCAN", "before_relaxation": {"source": "a calculated one from the Alexandria database", "space_group": "Immm", "cell": {"a": 9.438, "b": 9.544, "c": 10.561}, "sites": [["Ca", "8l", 0, 0.3112, 0.2463], ["Ca", "8m", 0.1828, 0, 0.158], ["Ca", "8n", 0.2806, 0.3249, 0], ["Rh", "4g", 0, 0.1844, 0], ["Rh", "4i", 0, 0, 0.3722], ["Pt", "2b", 0, 0.5, 0.5], ["Pt", "2d", 0.5, 0, 0.5]]}}, "notes_on_the_results": {"notes": ["No lower state came from starting with parallel or opposed spins. The relaxation ended with a net 0.27 μB in its cell of 18 atoms, which counts as only a trace, so the final run had no spin."]}, "run_times": {"relaxation_and_ground_state": ["The learned potential PET-MAD, first guess at the structure, which DFT may not use (18 atoms): 11 s on 4 vCPUs (AMD EPYC).", "Our DFT code, r²SCAN single point, 3 runs (18 atoms): from 21 s (72 k-points, light settings) to 46 s (3×3×3 k-mesh, spin-polarised) on 4 vCPUs (Intel Xeon), summing to 95 s.", "Our DFT code, r²SCAN single point, 8 runs: from 18 s (18 atoms, 192 k-points) to 1.8 min (36 atoms, 36 k-points, spin-polarised, light settings) on 16 vCPUs (Intel Xeon), summing to 6.6 min.", "Our DFT code, r²SCAN relaxation, 2 runs (18 atoms, 96 k-points, spin-polarised, 5 steps): 99 s to 2.3 min each on 16 vCPUs (Intel Xeon).", "Our DFT code, r²SCAN single point with band energies (18 atoms, 96 k-points, bands at 107 k-points): 38 s on 16 vCPUs (Intel Xeon).", "Our DFT code, r²SCAN single point with density of states (18 atoms, 45 k-points, 360-point k-mesh for the density of states): 21 s on 16 vCPUs (Intel Xeon).", "Our DFT code, r²SCAN+SOC single point with density of states (18 atoms, 45 k-points, 360-point k-mesh for the density of states): 65 s on 16 vCPUs (Intel Xeon).", "Together these used 3.5 vCPU-hours."]}}